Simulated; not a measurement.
{"formula": "PbLuF5", "space_group": "C2/c", "property": "electric field gradients and quadrupole couplings", "method": {"name": "r²SCAN", "program": "dft", "known_error": "In our tests on 74 crystals, 83 quadrupole couplings of various elements lay typically 10% from the measured ones, and within 25% four times in five, though small ones can be far off."}, "notes": ["The gradients are for atoms at rest. Vzz is the tensor's principal value of largest size. A coupling is the size of eQVzz/h, for the isotope's tabulated quadrupole moment Q (Stone, IAEA, INDC(NDS)-0833, 2021). A site's number counts its element's sites in the structure's order.", "Spin–orbit coupling is left out, which can move the gradients at and beside Pb and Lu. In our tests it moved some heavy elements' by next to nothing, and Bi's in Bi₂Se₃ by over half.", "We haven't compared a gradient at Pb with measurement, so the known error doesn't cover it.", "The remaining notes are on the crystal's structure and ground state.", "Without spin–orbit coupling, the gap in r²SCAN of a halide of Tl or Pb is typically about 10% too narrow.", "With spin–orbit coupling a gap in r²SCAN is usually too narrow, so it needn't be nearer the real one than the gap without."], "values": {"sites": {"Pb": {"Vzz_1e21_V_per_m2": 7.37, "asymmetry": 0.43}, "Lu": {"Vzz_1e21_V_per_m2": 10.1, "asymmetry": 0.54, "Vzz_axis": "at 53° to its shortest bond (to F)", "isotope": "175Lu", "quadrupole_coupling_size_MHz": 856, "highest_NQR_line_MHz": 178}, "F1": {"Vzz_1e21_V_per_m2": 4.5, "asymmetry": 0.61}, "F2": {"Vzz_1e21_V_per_m2": -1.35, "asymmetry": 0.41}, "F3": {"Vzz_1e21_V_per_m2": -4.15, "asymmetry": 0.44}}}, "structure": {"cell": {"a": 4.274, "b": 15.666, "c": 5.698, "beta": 93.03}, "sites": [["Pb", "4e", 0, 0.1748, 0.25], ["Lu", "4e", 0, 0.4254, 0.25], ["F", "4e", 0, 0.8801, 0.25], ["F", "8f", 0.0097, 0.3128, 0.0072], ["F", "8f", 0.2304, 0.4641, 0.5967]], "relaxed_in": "r²SCAN", "starting_structure": "a calculated one, made by putting other elements into a structure from the Materials Project or the Crystallography Open Database and relaxing it with the learned potential PET-OMat"}, "ground_state": {"method": "r²SCAN", "program": "dft", "energy_above_hull_meV_per_atom": 12, "magnetic_order": "none"}, "run_times": {"this_property": ["r²SCAN single point with electric field gradients (14 atoms, 216 k-points): 16 s on 4 vCPUs (AMD EPYC)."]}}